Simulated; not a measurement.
{"formula": "Cu2F3", "space_group": "Imm2", "property": "magnetic moments under pressure", "method": {"name": "r²SCAN, from cells of slightly less and more volume with the shape and atoms relaxed, at 0 K", "program": "dft", "known_error": "In our tests of r²SCAN on three strongly magnetic metals, the net moment's fall with pressure was within 12% of the measured one in two of them, but three times too small in YFe₂, and in 29 crystals whose d ln m/d ln V was 1 or more, another meta-GGA found no magnetic order in half, and typically differed by a factor of two in the rest."}, "notes": ["The remaining notes are on the crystal's structure and ground state.", "Without a U, r²SCAN can turn an insulating oxide or halide with moments into a metal.", "r²SCAN can give a metal moments that are too large, or that the real one lacks, and can choose the wrong order."], "caution": "The crystal's structure or ground state is in some doubt; see the notes after the results.", "structure": {"cell": {"a": 4.03, "b": 9.568, "c": 3.202}, "sites": [["Cu", "4d", 0, 0.1538, 0], ["F", "2a", 0, 0, 0.4068], ["F", "4d", 0, 0.3091, 0.5829]], "relaxed_in": "r²SCAN", "starting_structure": "a calculated one from the Open Quantum Materials Database"}, "values": {"log_moment_slope_with_log_volume": 0.14, "hydrostatic_bulk_modulus_GPa": 36.8}, "ground_state": {"method": "r²SCAN", "program": "dft", "energy_above_hull_meV_per_atom": 134, "magnetic_order": "ferromagnetic"}, "notes_on_the_results": {"notes": ["With 2% less and more volume (steps of 0.02 in ln V), and the shape and atoms relaxed, in the same magnetic order, the pressure changes by +0.84 and −0.64 GPa, which is a bulk modulus of 36.8 GPa. Each 1% of volume changes a by 0.22%, b by 0.52% and c by 0.27%.", "The integral of the spin density's size, which is 0.22 μB per atom, changes by −0.32% when squeezed and by +0.24% when stretched, so d ln m/d ln V is 0.14. The net moment doesn't change.", "The remaining notes are on the crystal's structure and ground state.", "Another structure of this formula, one built by analogy with a form of Ag₂F₃, in space group C2/c, lies 21 meV per atom below the crystal."]}, "run_times": {"this_property": ["r²SCAN relaxation in a fixed cell, 8 runs (5 atoms, 1,536 k-points, spin-polarised): from 13 s (1 step) to 29 s (4 steps) on 16 vCPUs (AMD EPYC), summing to 2.8 min."]}}